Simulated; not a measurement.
{"formula": "Ag2InAl2", "space_group": "P4/mbm", "property": "plasma frequency and Fermi velocity", "method": {"name": "r²SCAN", "program": "The DFT code and BoltzTraP2 26.3.1", "known_error": "In our tests on 28 metals, its plasma frequencies missed the measured ones by 13% in the median and were mostly too high, most of all in the magnets Fe and FeSn, at 1.7 and 2.6 times the measured."}, "notes": ["BoltzTraP2 interpolated the bands from 290 irreducible k-points. The sums over the Fermi surface are at 300 K, without spin–orbit coupling. The plasma frequency is Drude's, unscreened. All electrons are taken to have one mean free path λ, which isn't calculated. Correlations that make electrons heavier are left out."], "structure": {"cell": {"a": 8.193, "c": 2.815}, "sites": [["Ag", "4g", 0.1728, 0.6728, 0], ["In", "2a", 0, 0, 0], ["Al", "4h", 0.3773, 0.8773, 0.5]], "relaxed_in": "r²SCAN", "starting_structure": "a calculated one from the Alexandria database"}, "values": {"plasma_frequency_eV": 6.32, "rms_fermi_velocity_1e5_m_per_s": 9.97, "resistivity_times_mean_free_path_1e-16_ohm_m2": 13.0, "lowest_plasma_frequency_eV": 6.24, "highest_plasma_frequency_eV": 6.35, "resistivity_times_mean_free_path_along_best_axis_1e-16_ohm_m2": 12.1, "resistivity_times_mean_free_path_along_worst_axis_1e-16_ohm_m2": 13.4}, "ground_state": {"method": "r²SCAN", "program": "dft", "energy_above_hull_meV_per_atom": 111, "magnetic_order": "none"}, "notes_on_the_results": {"notes": ["The plasma frequency is 6.35 eV in the ab plane and 6.24 along c, with a root mean square of 6.32. On their own k-mesh, these sums have 0.29 states per eV and atom at the Fermi level.", "The resistivity times λ is 13.4 × 10⁻¹⁶ Ω m² in the ab plane and 12.1 along c, with a harmonic mean of 13.0."]}, "run_times": {"this_property": ["r²SCAN single point with band energies (10 atoms, 224 k-points, bands at 54 k-points): 13 s on 4 vCPUs (Intel Xeon).", "r²SCAN single point with band energies, 4 runs (10 atoms, 224 k-points): from 6 s (bands at 128 k-points) to 21 s (bands at 320 k-points) on 16 vCPUs, summing to 46 s.", "BoltzTraP2, band interpolation and Boltzmann transport, 3 runs (10 atoms, 6 bands): from 11 s (128 irreducible k-points) to 14 s (290 irreducible k-points) on 4 vCPUs (Intel Xeon), summing to 38 s.", "Together these used 16 vCPU-minutes."]}}